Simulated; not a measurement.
{"formula": "Ag7TaS6", "space_group": "Pc", "property": "effective masses", "method": {"name": "r²SCAN without spin–orbit coupling or phonons, as the bare bands' conductivity masses, averaged over each edge's carriers at 300 K", "program": "The DFT code and BoltzTraP2 26.3.1", "known_error": "In our tests against HSE06 with spin–orbit coupling, r²SCAN's mean masses were 8% off for the electrons of 12 semiconductors and 13% off for the holes of nine, which were mostly too light."}, "notes": ["A carrier's mass is the harmonic mean over directions.", "The distance to the next band is the least at one k-point, among the states within 0.1 eV of the edge.", "The remaining notes are on the crystal's structure and ground state.", "r²SCAN puts Cu's and Ag's filled d levels too high, so such a compound's gap is typically 0.6 to 1.1 eV too narrow, and can close."], "caution": "The crystal's structure or ground state is in some doubt; see the notes after the results.", "values": {"electron_mass_mₑ": 0.31, "electron_masses_by_direction_mₑ": {"at 9° from c": 0.26, "along b": 0.29, "at 9° from the normal to the bc plane": 0.39}, "electron_density_of_states_mass_mₑ": 0.3, "effective_density_of_conduction_states_at_300_K_per_cm3": 4.1e+18, "conduction_bottom_at": "Γ", "distance_to_the_next_conduction_band_eV": 0.5, "hole_mass_mₑ": 1.3, "hole_masses_by_direction_mₑ": {"along b": 0.66, "at 4° from a": 1.5, "at 4° from the normal to the ab plane": 6.0}, "hole_density_of_states_mass_mₑ": 2.1, "effective_density_of_valence_states_at_300_K_per_cm3": 7.4e+19, "valence_top_at": "Γ", "distance_to_the_next_valence_band_eV": 0.0}, "structure": {"cell": {"a": 7.75, "b": 7.264, "c": 13.249, "beta": 126.58}, "sites": [["Ag", "2a", 0, 0.0147, 0], ["Ag", "2a", 0.0302, 0.4277, 0.9606], ["Ag", "2a", 0.2802, 0.4695, 0.7588], ["Ag", "2a", 0.4436, 0.1406, 0.9361], ["Ag", "2a", 0.6183, 0.2134, 0.7972], ["Ag", "2a", 0.8293, 0.344, 0.5662], ["Ag", "2a", 0.9599, 0.0347, 0.1987], ["Ta", "2a", 0.5727, 0.2479, 0.2615], ["S", "2a", 0.4624, 0.2341, 0.3892], ["S", "2a", 0.4212, 0.0115, 0.1198], ["S", "2a", 0.443, 0.4931, 0.6381], ["S", "2a", 0.8188, 0.273, 0.0325], ["S", "2a", 0.9391, 0.2471, 0.3629], ["S", "2a", 1.0669, 0.2691, 0.7964]], "relaxed_in": "r²SCAN", "starting_structure": "a measured one from the Crystallography Open Database"}, "ground_state": {"method": "r²SCAN", "program": "dft", "energy_above_hull_meV_per_atom": 8, "magnetic_order": "none"}, "notes_on_the_results": {"notes": ["The remaining notes are on the crystal's structure and ground state.", "The crystal's relaxation moved far from the starting structure.", "Learned potentials relaxed some other structures of this formula and put them higher, and DFT didn't calculate them, so one may still be lower."]}, "run_times": {"this_property": ["r²SCAN single point with band energies, 6 runs (28 atoms, 18 k-points): from 30 s (bands at 33 k-points) to 3.4 min (bands at 320 k-points) on 16 vCPUs, summing to 14 min.", "r²SCAN single point with band energies (28 atoms, 18 k-points, bands at 1 k-point): 40 s on 4 vCPUs (AMD EPYC).", "BoltzTraP2, band interpolation and Boltzmann transport (28 atoms, 6 bands, 589 irreducible k-points): 12 s on 4 vCPUs (Intel Xeon).", "Together these used 3.7 vCPU-hours."]}}